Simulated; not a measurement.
{"material": "amorphous Y₀.₇Ta₀.₃O₁.₃₁N₀.₃₃ on monolayer MoS₂", "family": "amorphous insulators on monolayer channels", "design": {"channel": "MoS2", "host": "Y", "guest": "Ta", "share": 0.3, "nitrogen": 0.2}, "what": "one cell of amorphous Y₀.₇Ta₀.₃O₁.₃₁N₀.₃₃", "formula": "Ta11Y25N12O47", "method": "Quenched from the melt with the learned potential PET-MAD, which also gave the vibrations, and relaxed with its cell in r²SCAN (our DFT code). The gap with vibrations is from one snapshot, so its difference from the gap at rest is noisy. A gap is at Γ. It passes over one filled level for every 20 anions, and up to as many empty ones that are spread over fewer than ten atoms. The optical permittivity is from r²SCAN in VASP.", "check_against_measurements": {"summary": "This method failed its check, against 20 barriers for holes by photoemission on MoS₂ and WS₂ of one or more layers. A change of insulator was 1.31 eV off (root mean square), where 0.5 was allowed and predicting no change gives 1.28. The values were 1.0 eV off, and the worst, one each of TiO₂ and ZnO, 2.5 eV. Three changes of channel on silica were 0.95 eV off, against 0.57. Six conduction edges by internal photoemission were from 0.4 eV too low to 1.4 eV too high. These figures are from before hydrogen was tethered to the anions in the melt. The channel's gap, which the barrier for electrons subtracts, is unchecked, as are the density, the permittivity and the bonds.", "properties": {}}, "caveats": ["By our own rule, a cell is partly crystallised if its cations' strongest Bragg peak is over half a perfect crystal's. Glassy ones have 0.15 to 0.4 of it, and some lie between.", "The hybrid's gaps of these glasses can miss those of real films by about 2 eV either way. Silica's is 9.9 eV against a measured 8.9 (Afanas'ev and Stesmans, 2000)."], "quench_ps": 13.8, "partly_crystallised": false, "density_g_cm3": 6.194, "optical_permittivity_zz": 4.478, "gap_ev": {"r2scan": 3.539, "hse06": 4.414, "dielectric_dependent_pbe0": 4.951, "dielectric_dependent_pbe0_with_vibrations": 5.102}, "cations": {"Ta": {"anions_around": 5.273, "median_bond_angstrom": 1.977}, "Y": {"anions_around": 6.52, "median_bond_angstrom": 2.32}}, "largest_force_left_ev_angstrom": 0.027, "structure_from_learned_potential": {"lattice_angstrom": [[11.122, 0.0, 0.0], [0.0, 11.122, 0.0], [0.0, 0.0, 11.122]], "sites_fractional": [["O", 0.4873, 0.0012, 0.7604], ["Ta", 0.5653, 0.7988, 0.2149], ["Y", 0.6818, 0.0503, 0.1391], ["O", 0.4113, 0.8433, 0.2942], ["Y", 0.3252, 0.6912, 0.4548], ["O", 0.1387, 0.6287, 0.5284], ["N", 0.8214, 0.6477, 0.8056], ["O", 0.5897, 0.2524, 0.6651], ["Ta", 0.7479, 0.9519, 0.448], ["O", 0.9017, 0.9113, 0.3645], ["Y", 0.8508, 0.5991, 0.218], ["Y", 0.0042, 0.7844, 0.473], ["Y", 0.3686, 0.2399, 0.2064], ["N", 0.996, 0.2433, 0.1814], ["O", 0.9027, 0.638, 0.4111], ["Y", 0.9632, 0.871, 0.0393], ["O", 0.5114, 0.7539, 0.8086], ["Ta", 0.0838, 0.3835, 0.2085], ["Y", 0.2376, 0.3797, 0.9197], ["O", 0.8781, 0.0317, 0.1133], ["O", 0.02, 0.5131, 0.1115], ["O", 0.3313, 0.0841, 0.549], ["N", 0.6029, 0.8731, 0.0669], ["O", 0.0708, 0.2506, 0.9127], ["Ta", 0.9203, 0.9155, 0.744], ["N", 0.6395, 0.943, 0.3074], ["Y", 0.5379, 0.3664, 0.5148], ["Y", 0.6814, 0.0933, 0.7229], ["Ta", 0.2529, 0.8942, 0.2203], ["N", 0.1954, 0.8642, 0.4331], ["O", 0.0833, 0.9046, 0.1892], ["Y", 0.0124, 0.4839, 0.4839], ["O", 0.3266, 0.1471, 0.93], ["Ta", 0.9421, 0.1419, 0.5538], ["Ta", 0.4241, 0.8519, 0.697], ["O", 0.4911, 0.1037, 0.1526], ["Y", 0.4211, 0.2211, 0.7569], ["O", 0.2293, 0.3586, 0.1138], ["N", 0.0987, 0.74, 0.9415], ["Y", 0.7974, 0.3082, 0.2879], ["O", 0.4309, 0.3731, 0.8784], ["O", 0.9874, 0.9999, 0.8868], ["O", 0.2225, 0.7027, 0.1928], ["O", 0.063, 0.029, 0.6687], ["Y", 0.2436, 0.2724, 0.5199], ["Y", 0.4605, 0.0131, 0.9749], ["O", 0.3747, 0.3872, 0.62], ["O", 0.1017, 0.4999, 0.8095], ["N", 0.255, 0.8933, 0.7148], ["O", 0.4227, 0.2389, 0.3957], ["O", 0.4478, 0.8523, 0.531], ["Y", 0.6223, 0.3565, 0.9948], ["O", 0.2192, 0.2354, 0.7243], ["Y", 0.7212, 0.6097, 0.4931], ["Y", 0.1646, 0.086, 0.842], ["O", 0.6761, 0.6812, 0.2923], ["O", 0.6217, 0.0447, 0.5287], ["O", 0.454, 0.5552, 0.3822], ["O", 0.6185, 0.534, 0.8852], ["N", 0.8467, 0.1471, 0.4122], ["O", 0.35, 0.6734, 0.6539], ["O", 0.5023, 0.6491, 0.1467], ["O", 0.2672, 0.0584, 0.2592], ["Ta", 0.5667, 0.5149, 0.2504], ["Y", 0.457, 0.5449, 0.7696], ["O", 0.8635, 0.1985, 0.7012], ["Ta", 0.7544, 0.5023, 0.7652], ["Ta", 0.2024, 0.9776, 0.5622], ["Y", 0.9598, 0.5806, 0.9377], ["N", 0.8346, 0.3941, 0.8794], ["Y", 0.4699, 0.0275, 0.4041], ["O", 0.7762, 0.9005, 0.8325], ["O", 0.7291, 0.8022, 0.5176], ["O", 0.3085, 0.597, 0.9139], ["Y", 0.6783, 0.7357, 0.9224], ["O", 0.7136, 0.4861, 0.1398], ["O", 0.6162, 0.1468, 0.9165], ["Y", 0.9908, 0.3426, 0.7514], ["O", 0.0967, 0.0989, 0.4622], ["O", 0.0355, 0.2997, 0.5623], ["N", 0.8489, 0.9894, 0.6084], ["O", 0.8488, 0.7145, 0.0564], ["O", 0.0027, 0.7843, 0.6738], ["N", 0.6714, 0.4422, 0.3767], ["Ta", 0.245, 0.7149, 0.0242], ["O", 0.4991, 0.3843, 0.1609], ["N", 0.3066, 0.8786, 0.0519], ["Y", 0.0048, 0.0639, 0.2802], ["O", 0.9388, 0.4374, 0.3104], ["O", 0.6144, 0.5228, 0.6392], ["Y", 0.1669, 0.6792, 0.7338], ["O", 0.1669, 0.3817, 0.3625], ["O", 0.8621, 0.4774, 0.62], ["Y", 0.904, 0.2024, 0.0055], ["O", 0.739, 0.2411, 0.1154]]}, "structure_after_r2scan": {"lattice_angstrom": [[11.316, 0.11, -0.12], [0.11, 11.196, 0.142], [-0.12, 0.142, 10.865]], "sites_fractional": [["O", 0.4829, 0.9999, 0.7653], ["Ta", 0.5651, 0.803, 0.2152], ["Y", 0.6829, 0.0526, 0.133], ["O", 0.4123, 0.8542, 0.2834], ["Y", 0.323, 0.6905, 0.4449], ["O", 0.1423, 0.6259, 0.5229], ["N", 0.8157, 0.6426, 0.8014], ["O", 0.5896, 0.2525, 0.6654], ["Ta", 0.7521, 0.9486, 0.4522], ["O", 0.9029, 0.9134, 0.3698], ["Y", 0.8446, 0.593, 0.2175], ["Y", 0.0087, 0.7781, 0.4687], ["Y", 0.3664, 0.2424, 0.1979], ["N", 0.9991, 0.2425, 0.1783], ["O", 0.9044, 0.6354, 0.4093], ["Y", 0.9512, 0.8714, 0.0389], ["O", 0.5199, 0.7506, 0.7998], ["Ta", 0.0788, 0.3828, 0.2099], ["Y", 0.2345, 0.3622, 0.9146], ["O", 0.8749, 0.0333, 0.1132], ["O", 0.0127, 0.5159, 0.1156], ["O", 0.3297, 0.076, 0.5341], ["N", 0.6014, 0.8758, 0.0627], ["O", 0.0736, 0.2421, 0.9046], ["Ta", 0.9324, 0.9135, 0.7485], ["N", 0.6459, 0.9362, 0.3075], ["Y", 0.5302, 0.3718, 0.5123], ["Y", 0.6831, 0.0943, 0.7206], ["Ta", 0.246, 0.9027, 0.2178], ["N", 0.1955, 0.8657, 0.4237], ["O", 0.0789, 0.9056, 0.1882], ["Y", 0.0146, 0.4811, 0.4857], ["O", 0.3256, 0.1608, 0.9517], ["Ta", 0.9438, 0.1402, 0.5605], ["Ta", 0.4256, 0.8529, 0.6927], ["O", 0.4936, 0.1004, 0.1712], ["Y", 0.431, 0.2243, 0.7686], ["O", 0.2209, 0.3634, 0.113], ["N", 0.093, 0.7422, 0.9403], ["Y", 0.7924, 0.3087, 0.2927], ["O", 0.4297, 0.3785, 0.8853], ["O", 0.9986, 0.0013, 0.8905], ["O", 0.2313, 0.7108, 0.1943], ["O", 0.0643, 0.0246, 0.6687], ["Y", 0.2473, 0.2676, 0.522], ["Y", 0.4555, 0.0132, 0.9833], ["O", 0.3729, 0.3866, 0.6245], ["O", 0.1023, 0.4954, 0.8083], ["N", 0.2572, 0.8931, 0.7126], ["O", 0.4168, 0.243, 0.394], ["O", 0.452, 0.8557, 0.5252], ["Y", 0.6196, 0.3588, 0.0], ["O", 0.2376, 0.2155, 0.7244], ["Y", 0.7259, 0.6071, 0.4966], ["Y", 0.1755, 0.0737, 0.8495], ["O", 0.6722, 0.6773, 0.2942], ["O", 0.6257, 0.0457, 0.5262], ["O", 0.4508, 0.5519, 0.3794], ["O", 0.619, 0.5316, 0.8866], ["N", 0.8484, 0.1454, 0.4148], ["O", 0.3522, 0.6779, 0.6464], ["O", 0.5033, 0.6552, 0.1421], ["O", 0.259, 0.0655, 0.2476], ["Ta", 0.5634, 0.5178, 0.2485], ["Y", 0.4566, 0.5481, 0.7702], ["O", 0.8604, 0.2004, 0.7036], ["Ta", 0.7501, 0.499, 0.7684], ["Ta", 0.2024, 0.9771, 0.5545], ["Y", 0.9629, 0.5848, 0.9334], ["N", 0.8356, 0.3923, 0.8859], ["Y", 0.475, 0.0312, 0.3956], ["O", 0.8033, 0.889, 0.8557], ["O", 0.7385, 0.799, 0.5235], ["O", 0.3088, 0.6211, 0.9], ["Y", 0.6806, 0.7328, 0.9233], ["O", 0.7066, 0.485, 0.1388], ["O", 0.6044, 0.1462, 0.9211], ["Y", 0.9815, 0.3452, 0.753], ["O", 0.0957, 0.1025, 0.4626], ["O", 0.0361, 0.2959, 0.5693], ["N", 0.8464, 0.9915, 0.6195], ["O", 0.8475, 0.7097, 0.0556], ["O", 0.0076, 0.782, 0.6721], ["N", 0.6695, 0.4422, 0.3797], ["Ta", 0.2427, 0.7261, 0.02], ["O", 0.4967, 0.3868, 0.1624], ["N", 0.2905, 0.8924, 0.0389], ["Y", 0.0032, 0.0637, 0.2814], ["O", 0.934, 0.4303, 0.3142], ["O", 0.6112, 0.5213, 0.638], ["Y", 0.1749, 0.6769, 0.7326], ["O", 0.1612, 0.3839, 0.3673], ["O", 0.8589, 0.4755, 0.6202], ["Y", 0.9064, 0.2032, 0.0031], ["O", 0.7403, 0.2398, 0.1154]]}, "run_times": ["r²SCAN and HSE06 on the channel in our DFT code, 2 runs (3 to 12 atoms): 8 to 30 s each on 16 vCPUs (AMD EPYC, Intel Xeon).", "melt, quench and vibrations of the glass with PET-MAD, 6 runs (95 atoms): 1,697 to 2,143 s each on 4 vCPUs (AMD EPYC).", "r²SCAN relaxation of the glass in our DFT code, 6 runs (95 atoms): 144 to 539 s each on 16 vCPUs (AMD EPYC, Intel Xeon).", "levels of the glass in our DFT code, once with HSE06 and twice with dielectric-dependent PBE0, 6 runs (95 atoms): 181 to 455 s each on 16 vCPUs (AMD EPYC, Intel Xeon).", "melt and quench of the film with PET-MAD, 16 runs (117 atoms): 1,217 to 2,464 s each on 4 vCPUs (AMD EPYC).", "relaxation of the sheet on the film with PET-MAD and D3, 16 runs (153 atoms): 369 to 781 s each on 4 vCPUs (AMD EPYC).", "r²SCAN+rVV10 relaxation of the stack in our DFT code, 15 runs (153 atoms): 61 to 150 s each on 16 vCPUs (AMD EPYC, Intel Xeon).", "r²SCAN+rVV10 relaxation of the stack in our DFT code, with no result as it stopped with an error, 2 runs: 111 to 113 s each on 16 vCPUs (AMD EPYC)."]}